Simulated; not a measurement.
{"formula": "Ba2CrMoO6", "space_group": "I4/mmm", "property": "phonon spectrum", "method": {"name": "harmonic phonons by finite displacements in r²SCAN+U", "program": "The DFT code for the forces and phonopy 4.13 for the interpolation, with our own scripts for the force constants and sums", "known_error": "In our tests of r²SCAN on magnetic insulators, mostly with a U, the highest optical frequency at Γ, without any longitudinal shift, was typically 1% from the measured one and at worst 35% (17 crystals), and the entropy, which lacks the spins' part, up to 22% too low (4)."}, "notes": ["The force constants are from frozen waves at 4 distinct wavevectors, on a superlattice that is at least 11 Å across.", "The LO–TO splitting is from Born charges and ε∞ found by perturbation theory with PBEsol+U, on the crystal as relaxed in PBEsol+U, with a U of 2.8 eV on Cr and 4.38 eV on Mo, so the longitudinal modes and the highest frequency are less sure than the rest.", "The sums over the modes are given whether or not the crystal survives to each temperature, and leave out anharmonicity, thermal expansion and the spins' part.", "An instability between the calculated wavevectors could be missed, as could a weak one to a uniform strain.", "The Debye temperature is that of a Debye spectrum with the same mean frequency, and can lie far from the usual one, which rests on the sound waves.", "The dispersion's lines are in the reciprocal axes of the conventional cell, and run from Γ up to the wave that doubles the primitive cell. A point with * is interpolated, which is least sure for the lowest branches, and can make a real mode imaginary. At ζ = 0 the longitudinal modes have their shift for that direction.", "Wavevectors q are in the reciprocal axes of the conventional cell.", "The remaining notes are on the crystal's structure and ground state.", "The gap in r²SCAN+U may be too narrow, but a U on Mo or W can also open a gap in a crystal that is really a metal.", "r²SCAN+U can choose the wrong magnetic order, or give one to a crystal that really has none."], "values": {"has_imaginary_modes": false, "highest_frequency_cm-1": 762, "optical_frequencies_at_gamma_cm-1": [131, 131, 132, 154, 165, 165, 179, 180, 180, 303, 303, 306, 313, 319, 319, 329, 329, 345, 374, 389, 389, 480, 480, 540, 544, 550, 759], "frequencies_at_zone_boundary_cm-1": {"q = (1/2, 0, 1/2)": [96, 101, 108, 109, 111, 125, 198, 199, 216, 218, 229, 254, 262, 265, 322, 324, 325, 329, 358, 369, 375, 376, 442, 451, 490, 524, 530, 543, 716, 739], "q = (1/2, 1/2, 0)": [100, 108, 108, 109, 109, 157, 168, 178, 201, 207, 247, 263, 268, 294, 299, 310, 317, 329, 330, 334, 383, 396, 426, 430, 474, 491, 527, 551, 670, 748], "q = (0, 0, 1)": [102, 106, 106, 107, 107, 159, 169, 169, 199, 202, 256, 265, 265, 306, 306, 327, 327, 334, 334, 336, 415, 415, 430, 445, 445, 450, 550, 554, 698, 738]}, "dispersion_cm-1": {"(ζ, 0, 0)": {"ζ = 0": [0, 0, 0, 131, 131, 132, 154, 165, 173, 179, 180, 180, 303, 306, 313, 315, 319, 328, 329, 345, 374, 389, 389, 439, 480, 540, 544, 550, 642, 759], "ζ = 1/2*": [78, 89, 108, 120, 120, 134, 167, 191, 199, 214, 229, 236, 255, 282, 314, 314, 316, 333, 355, 368, 374, 376, 434, 455, 473, 512, 518, 533, 669, 743], "ζ = 1": [102, 106, 106, 107, 107, 159, 169, 169, 199, 202, 256, 265, 265, 306, 306, 327, 327, 334, 334, 336, 415, 415, 430, 445, 445, 450, 550, 554, 698, 738]}, "(ζ, ζ, 0)": {"ζ = 0": [0, 0, 0, 131, 131, 132, 154, 165, 173, 179, 180, 180, 303, 306, 313, 315, 319, 328, 329, 345, 374, 389, 389, 439, 480, 540, 544, 550, 642, 759], "ζ = 1/4*": [71, 77, 112, 120, 121, 122, 158, 167, 191, 191, 222, 226, 270, 305, 306, 313, 318, 320, 328, 336, 383, 396, 408, 454, 476, 500, 534, 550, 666, 752], "ζ = 1/2": [100, 108, 108, 109, 109, 157, 168, 178, 201, 207, 247, 263, 268, 294, 299, 310, 317, 329, 330, 334, 383, 396, 426, 430, 474, 491, 527, 551, 670, 748]}, "(0, 0, ζ)": {"ζ = 0": [0, 0, 0, 131, 131, 132, 164, 165, 165, 179, 180, 180, 303, 303, 306, 319, 319, 329, 329, 340, 374, 389, 389, 435, 480, 480, 544, 550, 694, 759], "ζ = 1/2*": [83, 83, 118, 120, 120, 123, 178, 178, 191, 204, 230, 230, 289, 312, 312, 320, 326, 326, 334, 334, 403, 408, 408, 453, 478, 478, 551, 568, 728, 756], "ζ = 1": [102, 106, 106, 107, 107, 159, 169, 169, 199, 202, 256, 265, 265, 306, 306, 327, 327, 334, 334, 336, 415, 415, 430, 445, 445, 450, 550, 554, 698, 738]}}, "density_of_states": {"bin_width_cm-1": 40, "percent_of_modes": [0, 1, 14, 5, 7, 10, 7, 8, 13, 8, 3, 7, 4, 7, 0, 0, 1, 2, 3, 0]}, "mean_frequency_cm-1": 320, "mean_frequency_by_element_cm-1": {"Ba": 121, "Cr": 285, "Mo": 260, "O": 402}, "debye_temperature_of_the_mean_frequency_K": 614, "widest_gap_cm-1": 74, "branch_groups": [{"branches": 28, "range_cm-1": [0, 568], "kinetic_energy_percent": {"O": 57, "Ba": 21, "Cr": 11, "Mo": 10}}, {"branches": 1, "range_cm-1": [642, 729], "kinetic_energy_percent": {"O": 93}}, {"branches": 1, "range_cm-1": [737, 762], "kinetic_energy_percent": {"O": 99}}], "zero_point_energy_meV_per_atom": 59.5, "vibrational_free_energy_meV_per_atom": {"50 K": 59, "100 K": 58, "200 K": 48, "298 K": 31, "600 K": -61, "1000 K": -239}, "vibrational_entropy_J_per_K_mol_atoms": {"50 K": 1.2, "100 K": 4.9, "200 K": 13.5, "298 K": 20.8, "600 K": 36.3, "1000 K": 48.5}, "isochoric_heat_capacity_J_per_K_mol_atoms": {"50 K": 2.9, "100 K": 8.5, "200 K": 16.4, "298 K": 20.1, "600 K": 23.5, "1000 K": 24.4}, "isochoric_specific_heat_at_298_K_J_per_g_K": 0.387, "mean_on_site_force_constant_N_per_m": {"Ba": 134, "Cr": 274, "Mo": 468, "O": 174}, "rms_displacement_along_one_axis_at_298_K_Å": {"Ba": 0.068, "Cr": 0.055, "Mo": 0.051, "O": 0.075}, "rms_displacement_along_one_axis_at_0_K_Å": {"Ba": 0.033, "Cr": 0.036, "Mo": 0.029, "O": 0.055}, "rms_displacement_by_axis_at_298_K_Å": {"Ba": {"c": 0.069, "perpendicular to c": 0.068}, "Cr": {"c": 0.055, "perpendicular to c": 0.055}, "Mo": {"c": 0.05, "perpendicular to c": 0.051}, "O": {"c": 0.074, "perpendicular to c": 0.075}}}, "structure": {"cell": {"a": 5.722, "c": 7.873}, "sites": [["Ba", "4d", 0, 0.5, 0.25], ["Cr", "2a", 0, 0, 0], ["Mo", "2b", 0, 0, 0.5], ["O", "4e", 0, 0, 0.2566], ["O", "8h", 0.2494, 0.2494, 0]], "relaxed_in": "r²SCAN+U (U = 1 eV on Cr and 2.7 eV on Mo)", "starting_structure": "a calculated one from the Materials Project"}, "ground_state": {"method": "r²SCAN+U", "program": "dft", "energy_above_hull_meV_per_atom": 14, "magnetic_order": "antiferromagnetic"}, "notes_on_the_results": {"notes": ["The optical frequencies at Γ are without the shift of the longitudinal modes, which takes none above the highest.", "The zone's boundary is listed only where a wave doubles the cell. The softest mode there has 80% of its kinetic energy on Ba and 14% on Mo, and moves the atoms mostly perpendicular to c. Ba moves furthest.", "The forces are those of its calculated antiferromagnetic order at 0 K."]}, "run_times": {"this_property": ["r²SCAN+U single point, 30 runs (spin-polarised): from 16 s (20 atoms, 256 k-points) to 2.6 min (40 atoms, 128 k-points) on 16 vCPUs (AMD EPYC), summing to 41 min.", "PBEsol+U single point, 5 runs (20 atoms, spin-polarised): from 4 s to 13 s (both of those: 36 k-points, light settings) on 4 vCPUs, summing to 40 s.", "PBEsol+U single point (20 atoms, 256 k-points, spin-polarised): 7 s on 16 vCPUs (AMD EPYC).", "PBEsol+U search for the lowest filling of the orbitals, 2 runs (20 atoms, 18 k-points, spin-polarised, light settings): 7 to 32 s each on 4 vCPUs (Intel Xeon).", "PBEsol+U relaxation (20 atoms, 72 k-points, spin-polarised, 8 steps): 39 s on 4 vCPUs (Intel Xeon Platinum 8259CL).", "PBEsol+U single point with band energies, 2 runs (20 atoms, 150 k-points, spin-polarised): 28 s (bands at 79 k-points) and 35 s (bands at 11 k-points) on 4 vCPUs (Intel Xeon).", "PBEsol+U DFPT permittivity and Born charges with their ground state (20 atoms, 150 k-points, further k-points of its own for the field's response, spin-polarised): 70 s on 16 vCPUs (Intel Xeon).", "phonopy, phonon spectrum and thermal properties from given force constants (10 atoms): 3 s on 4 vCPUs (AMD EPYC).", "phonopy, phonon density of states from given force constants (10 atoms): 2 s on 4 vCPUs (AMD EPYC).", "phonopy, phonon dispersion from given force constants (10 atoms): 2 s on 4 vCPUs (AMD EPYC).", "Together these used 12 vCPU-hours."]}}